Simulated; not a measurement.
{"formula": "Ag2AlBS4", "space_group": "I-4", "property": "point defect", "of": {"defect": "interstitial H"}, "method": {"name": "HSE06 supercell at one k-point, with the atoms held where r²SCAN left them after a search in PBEsol, and corrected for its size", "program": "VASP 6.6.1, with our DFT code for the band gap and the permittivities, and pydefect 0.10.1 for the correction", "known_error": "Hydrogen's levels were 0.09 eV from measured ones on average in eight semiconductors, though in wide gaps it came out deep where a shallow state is also seen."}, "notes": ["Charges from +1 to −1 were calculated, in a supercell of 48 atoms whose images lie 10.0 Å apart. There, at one mean-value k-point, away from Γ, VASP relaxed eleven defect structures with PBEsol, and then, with r²SCAN, the best at each charge that the defect held. A relaxation stops, often at its first step in the second functional, once it is predicted to gain under 4 meV more in the first or 8 meV in the second, and that gain is counted. One that runs out of steps may have up to 50 meV left. The size correction (after Kumagai and Oba) uses a static permittivity of 8.0 to 8.7 by axis.", "Only its likeliest places were calculated, so a lower one may have been missed. Only the nearest neighbours are listed, so longer bonds may be left out.", "The remaining notes are on the crystal's structure and ground state.", "r²SCAN puts Cu's and Ag's filled d levels too high, so such a compound's gap is typically 0.6 to 1.1 eV too narrow, and can close."], "caution": "Some of these results are doubtful; see the notes after them.", "values": {"host_band_gap_eV": 3.23, "stable_charges": [1, -1], "transition_levels": [{"charges": "+1/-1", "above_valence_band_eV": 1.5, "below_conduction_band_eV": 1.73}]}, "structure": {"cell": {"a": 5.59, "c": 9.546}, "sites": [["Ag", "2a", 0, 0, 0], ["Ag", "2c", 0, 0.5, 0.25], ["Al", "2b", 0, 0, 0.5], ["B", "2d", 0, 0.5, 0.75], ["S", "8g", 0.1821, 0.2784, 0.6353]], "relaxed_in": "r²SCAN", "starting_structure": "a calculated one from the Alexandria database"}, "ground_state": {"method": "r²SCAN", "program": "our DFT code", "energy_above_hull_meV_per_atom": 28, "magnetic_order": "none"}, "notes_on_the_results": {"notes": ["VASP then ran HSE06 on four of the defect's structures and on the perfect cell, with the atoms held. Those are the states that were stable in r²SCAN or might become so, and the hybrid hasn't tested any other charge. The valence-band top is the perfect cell's highest level, moved by r²SCAN's step from its k-point to the true top, and the gap of 3.2 eV is HSE06's by our DFT code.", "As the Fermi level rises through the gap, the defect's charge goes from +1 to −1. (+1/−1) lies 1.50 eV above the valence-band top and 1.73 eV below the conduction-band bottom. It takes more than one electron at once (negative U), and there the charge 0 lies 0.82 eV higher.", "Counting from the valence-band top, the study from r²SCAN's energies, in the same gap, has (+1/−1) at 1.45 eV.", "At a charge of +1, it has 1 S at 1.37 Å. At a charge of −1, it has 1 B at 1.20 Å, and one B atom has moved 1.1 Å towards it.", "HSE06 often makes so wide a gap too narrow, by a few tenths of an eV or, in the widest, by over 2 eV, so levels may lie further from one edge or both than is given, and one just inside the true gap may be missed."]}, "run_times": {"this_property": ["Our DFT code, r²SCAN single point (8 atoms, 4×4×4 k-mesh): 12 s on 4 vCPUs (AMD EPYC 7R43).", "Our DFT code, HSE06 single point with band energies (8 atoms, 4×4×4 k-mesh, bands at 1 k-point): 19 s on 16 vCPUs (Intel Xeon).", "Our DFT code, r²SCAN single point with band energies (8 atoms, 128 k-points, bands at 4 k-points): 8 s on 4 vCPUs (Intel Xeon Platinum 8488C).", "Our DFT code, r²SCAN DFPT Γ-point phonons, permittivity and Born charges with their ground state (8 atoms, 5×5×5 k-mesh, further k-points of its own for the field's response): 19 s on 16 vCPUs (AMD EPYC).", "pydefect, finite-size charge corrections, 20 runs: 2 to 4 s each on 4 vCPUs, summing to 59 s.", "Its runs, timed or not, include those on the perfect crystal, and the semilocal search for the defect's structures."]}}